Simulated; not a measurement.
{"formula": "FeF3", "space_group": "Pm-3m", "property": "band gap", "method": {"name": "HSE06, without phonons or spin–orbit coupling", "program": "dft", "known_error": "In our tests on 44 magnetic insulators of 3d metals, HSE06 missed the measured gap, mostly an edge of absorption, by 0.7 eV on average, and was usually too wide."}, "notes": ["Whether the gap is direct is judged in the zone of the magnetic cell, which is twice as large as the crystal's primitive cell and folds its bands.", "Excitations within a partly filled d shell can absorb light far below this gap.", "The remaining notes are on the crystal's structure and ground state.", "r²SCAN+U can choose the wrong magnetic order, or give one to a crystal that really has none."], "structure": {"cell": {"a": 3.855}, "sites": [["Fe", "1a", 0, 0, 0], ["F", "3d", 0.5, 0, 0]], "relaxed_in": "r²SCAN+U (U = 2.5 eV on Fe)", "starting_structure": "a calculated one from the Materials Cloud three-dimensional crystals database, as copied in the data set Massive Atomic Diversity"}, "values": {"band_gap_eV": 5.58, "gap_type": "direct", "least_direct_gap_eV": 5.58, "sizes_of_the_largest_moments_within_atomic_spheres_μB": {"Fe": 4.12}}, "measured": ["Measured on FeF3 (Fd-3m): ordered moment 3.32 μB (for Fe, by neutron scattering).", "Measured on FeF3 (pyrochlore, Fd-3m): ordered moment 3.32 μB (for Fe, neutron diffraction)."], "ground_state": {"method": "r²SCAN+U", "program": "dft", "energy_above_hull_meV_per_atom": 9, "band_gap_eV": 4.29, "magnetic_order": "antiferromagnetic"}, "notes_on_the_results": {"notes": ["The remaining notes are on the crystal's structure and ground state.", "The crystal lies 9 meV per atom above another structure of this formula, a measured one (COD 1000476) in space group R-3c."]}, "run_times": {"this_property": ["HSE06 single point (8 atoms, 4×4×4 k-mesh, spin-polarised): 8 s on 16 vCPUs (AMD EPYC)."]}}